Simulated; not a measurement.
{"formula": "MgFe3B4", "space_group": "Cmcm", "property": "a calculation that gave no result", "of": {"calculation": "magnetocrystalline anisotropy", "settings": {"functional": "r2SCAN", "self-consistent": false}}, "method": {"name": "magnetocrystalline anisotropy, for the crystal as relaxed in r²SCAN", "program": "dft"}, "notes": ["The remaining notes are on the crystal's structure and ground state.", "r²SCAN puts the magnetic metals Cr, Fe and Co too low in energy beside many of their compounds, so one that has been made can seem unstable, most of all where that element is among its competing phases.", "r²SCAN can give a metal moments that are too large, or that the real one lacks, and can choose the wrong order."], "caution": "The crystal's structure or ground state is in some doubt; see the notes after the results.", "structure": {"cell": {"a": 2.832, "b": 10.991, "c": 9.019}, "sites": [["Mg", "4a", 0, 0, 0], ["Fe", "4c", 0, 0.4918, 0.25], ["Fe", "8f", 0, 0.2927, 0.6083], ["B", "4c", 0, 0.1309, 0.25], ["B", "4c", 0, 0.8567, 0.25], ["B", "8f", 0, 0.3404, 0.1148]], "relaxed_in": "r²SCAN", "starting_structure": "a guess, made by putting other elements into another crystal's structure, and relaxing or resizing it with learned potentials"}, "ground_state": {"method": "r²SCAN", "program": "dft", "energy_above_hull_meV_per_atom": 155, "magnetic_order": "ferrimagnetic", "kind_of_order_is_decided_in_this_method": false}, "notes_on_the_results": {"notes": ["The anisotropy is not settled, since spin–orbit coupling cants the spins or mixes the levels too strongly for second variation to hold. Second variation gives K = 0.217 MJ/m³, which isn't given as a value. Spin–orbit coupling is added to the collinear state by second variation. In r²SCAN the spin moments within atomic spheres are Fe1 −0.29 and −1.45; Fe2 1.27 and 1.13; B1 −0.06; B3 −0.05 μB. The net spin moment gives μ₀M = 0.21 T. The finest k-mesh has 8,748 points, with 86 empty bands and a smearing of 0.1 eV.", "The remaining notes are on the crystal's structure and ground state.", "The magnetic order is undecided, since the lowest states are too close to rank with confidence.", "In its magnetic order, a distortion shifts atoms by up to 0.04 Å, which is averaged out in the structure that is given."]}, "run_times": {"this_calculation": ["r²SCAN single point with force-theorem magnetic anisotropy, 3 runs (16 atoms, 324 k-points, spin-polarised): from 1.8 min to 18 min (8,748-point k-mesh for the non-self-consistent bands) on 16 vCPUs, summing to 22 min.", "pymatgen, Ewald sums of magnetic dipoles: 1 s on 4 vCPUs (AMD EPYC).", "Together these used 5.8 vCPU-hours."]}}